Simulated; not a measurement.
{"material": "amorphous SiO₂/largely crystalline HfO₂ with an oxide layer of 50% Dy and 50% Gd", "family": "dipole layers between amorphous silica and largely crystalline hafnia", "design": {"dopant": "Dy", "codopant": "Gd", "share": 50}, "added_cations_1e14_per_cm2": {"Dy": 3.63, "Gd": 3.63}, "method": "Learned potentials made this structure. NEP89 quenched the two films, and PET-MAD relaxed them, and then, with every mass set to 25 u, melted the middle of the stack at 5000 K, held it at 3200 K for 4.5 ps, cooled it to 1400 K in 9 ps and then to 100 K, and relaxed it. r²SCAN in VASP at 420 eV (PAW, Γ point, dipole correction) then relaxed it for up to 12 steps, towards 0.12 eV/Å. Atoms tagged 0 stayed where the potentials put them, and those tagged 2 moved as one body. A threshold shift is the vacuum step of a blank, which is the same stack with a layer of HfO₂, less this stack's. The learned potential is poor for open 4f shells, so it melted Y in place of Dy, and only the DFT relaxation tells the two apart. There Dy is trivalent, with its 4f electrons held in the core, so their levels are left out of the gap. The learned potential is poor for open 4f shells, so it melted Y in place of Gd, and only the DFT relaxation tells the two apart. There Gd is trivalent, with its 4f electrons held in the core, so their levels are left out of the gap. Our DFT code has no PAW file of Eu, Gd or Yb with 4f in the core, so VASP calculated these cells. The undoped ones are our DFT code's.", "check_against_measurements": "This method missed its check: for six elements, differences between mean shifts were 0.32 V off, where 0.25 was allowed and predicting no change gives 0.44. That supports a large change's direction, and not its size. The other quantities are unchecked. Measured with Dy alone, in other stacks: about −0.25 V from a 1 nm cap, of which an unknown share reached the interface (Van Elshocht et al., Journal of Vacuum Science and Technology B 27, 209, 2009). Measured with Gd alone, in other stacks: about −0.35 V from a cap of unknown dose, though +0.11 V without the gate's silicon overlayer (Caraveo-Frescas et al., Applied Physics Letters, 2012).", "limits": "There is no silicon channel, gate metal or fixed charge, and the layer was put at the interface by hand. The potentials have no explicit long-range electrostatics. PET-MAD's energies favour large dipoles more than r²SCAN's do, so it probably exaggerates differences between layers. The slab's free faces can set its gap. The melt's height is fixed by an assumed volume for each oxide, which the added thickness mostly repeats.", "note": "This is one small glass. Its step scatters from glass to glass by 0.6 to 1.2 V, depending on the layer, so only the mean of many is a prediction. A state's shares are of its weight inside VASP's PAW spheres, and another division would give other shares.", "caution": "Some of these results are doubtful; see the notes after them.", "zero_of_the_shifts": "The blank only adds HfO₂ to HfO₂, which should shift nothing, yet its vacuum step lies 0.26 ± 0.05 V from that of the stack with no layer, for an unknown cause. So the zero of these shifts is unsure by about that much, and those from the blank were mostly more negative than the measured ones.", "threshold_shift_of_all_cells_V": {"mean": -0.397, "standard_error": 0.07, "cells": 128, "mean_from_the_stack_with_no_layer": -0.133}, "r2SCAN": {"vacuum_step_hafnia_less_silica_eV": 0.494, "slab_gap_eV": 4.261, "highest_filled_state_shares": {"Si": 0.0, "O": 0.93, "Hf": 0.06, "Gd": 0.0, "Dy": 0.01}, "lowest_empty_state_shares": {"Si": 0.06, "O": 0.25, "Hf": 0.51, "Gd": 0.09, "Dy": 0.09}, "threshold_shift_V": -0.891, "largest_force_left_eV_per_angstrom": 0.079, "dopants": {"Dy": {"effective_coordination_number": 5.61, "oxygen_bond_angstrom": 2.284, "share_of_its_oxygens_on_Si": 0.36, "share_of_its_oxygens_on_Hf": 0.68}, "Gd": {"effective_coordination_number": 5.86, "oxygen_bond_angstrom": 2.341, "share_of_its_oxygens_on_Si": 0.5, "share_of_its_oxygens_on_Hf": 0.54}}, "Si_O_Si_bridges": 43, "oxygens_on_one_Si": 11, "O_O_bonds": 0}, "structure_from_the_learned_potentials": {"cell_angstrom": [10.5, 10.5, 30.0], "elements": "Si O O Si Si Si Si O O Si Si O Si O O O O O O Si O O Si O O O O Si O Si O Si O O O O O O Si O O O Si O Si O Si Si O Si O Si Si O O Si O O O O O O O Si O Si O O O O O O O O O O Hf O O O O O O Hf Hf O Hf Hf Hf Hf O Hf O O Hf Hf Hf O O O O O O Hf Hf O O O O O O O Hf O O Hf O O O O O Hf O Hf O O O O O O O Hf O Hf O Hf Hf O O O Hf O Hf Hf Gd Dy O O Gd O O Gd O O Dy Gd O O O O O Dy O Dy", "tags": "11100111110010101000110110011010100010101011100001110010100110110111010111121121121111111211121121112122112111212211122121112212122112112111221111111111111111111111", "positions_angstrom": [[8.716, 2.152, 15.647], [4.28, 4.62, 10.473], [2.973, 8.621, 11.942], [3.596, 3.694, 6.532], [5.059, 10.08, 8.352], [8.583, 7.513, 14.769], [3.342, 4.742, 11.785], [7.187, 6.418, 11.934], [7.994, 1.21, 14.594], [0.546, 0.726, 12.96], [6.963, 6.134, 8.119], [6.933, 4.547, 8.41], [9.116, 10.278, 10.985], [4.485, 0.013, 5.141], [9.93, 8.365, 14.84], [4.47, 0.942, 7.655], [4.416, 0.473, 11.965], [0.477, 1.61, 7.799], [4.698, 9.013, 7.204], [1.615, 8.083, 6.99], [5.165, 1.878, 14.934], [10.339, 5.784, 9.308], [4.222, 6.594, 6.484], [10.351, 3.69, 11.156], [7.992, 3.596, 10.618], [10.227, 4.294, 7.141], [6.672, 10.283, 8.518], [4.23, 9.387, 11.338], [1.854, 1.105, 12.058], [5.058, 1.201, 6.138], [8.434, 3.92, 12.901], [3.952, 9.093, 5.74], [9.898, 10.396, 9.587], [4.401, 7.62, 5.204], [2.312, 8.982, 5.781], [0.42, 6.954, 6.918], [3.858, 5.63, 13.01], [8.428, 6.353, 7.416], [4.329, 3.268, 9.547], [5.656, 6.439, 7.227], [8.464, 1.247, 11.334], [4.059, 3.789, 8.079], [3.289, 1.676, 11.687], [3.33, 2.121, 10.131], [7.203, 3.235, 9.306], [4.502, 2.638, 5.688], [7.608, 0.792, 7.619], [0.862, 3.185, 7.616], [8.03, 2.126, 8.491], [7.0, 7.744, 10.96], [8.475, 3.786, 15.519], [0.684, 4.663, 10.185], [9.959, 5.845, 7.657], [2.048, 3.235, 6.516], [8.102, 8.967, 11.032], [10.395, 0.1, 8.052], [6.87, 7.132, 9.458], [1.39, 3.783, 9.042], [3.802, 5.15, 5.883], [4.337, 9.652, 9.728], [10.248, 10.01, 12.139], [8.996, 0.065, 7.19], [3.54, 3.15, 12.434], [7.654, 5.35, 13.131], [0.916, 9.347, 7.791], [9.021, 2.841, 11.709], [5.775, 2.582, 9.679], [5.627, 8.464, 11.651], [6.688, 1.162, 6.303], [1.847, 5.188, 11.25], [2.917, 7.122, 7.399], [8.898, 6.187, 13.811], [4.23, 2.41, 20.69], [3.432, 5.191, 16.155], [1.552, 0.911, 20.676], [6.859, 0.294, 24.859], [1.675, 6.277, 16.455], [0.667, 1.076, 17.942], [8.789, 6.071, 23.219], [10.208, 5.822, 19.814], [3.089, 2.815, 17.96], [10.053, 4.03, 22.477], [10.34, 2.121, 15.605], [7.33, 4.945, 16.828], [1.718, 2.312, 16.452], [5.912, 10.115, 16.278], [2.713, 0.853, 19.015], [5.843, 6.749, 20.041], [0.352, 2.384, 21.537], [5.386, 5.871, 23.728], [9.218, 7.595, 21.183], [5.599, 2.447, 22.097], [4.624, 0.506, 18.52], [3.699, 9.462, 23.687], [5.67, 10.063, 20.138], [10.456, 5.983, 21.891], [7.725, 7.649, 22.512], [5.885, 5.88, 18.103], [4.999, 7.626, 16.094], [5.642, 3.756, 16.83], [6.771, 4.872, 24.702], [7.697, 7.342, 19.045], [0.491, 7.572, 22.982], [5.619, 9.913, 23.668], [2.801, 7.944, 19.542], [6.486, 8.46, 21.074], [7.533, 2.737, 22.769], [6.393, 6.051, 21.903], [4.315, 5.124, 20.05], [3.73, 7.542, 21.31], [2.111, 2.534, 22.603], [1.034, 8.126, 20.367], [2.863, 0.606, 22.431], [6.184, 7.941, 23.839], [2.231, 8.2, 15.642], [9.645, 7.891, 19.137], [5.037, 8.372, 18.99], [6.504, 0.326, 22.051], [4.745, 4.158, 22.705], [7.104, 0.568, 19.153], [3.632, 6.602, 24.23], [3.044, 4.157, 21.404], [2.452, 9.448, 18.243], [9.097, 0.728, 18.745], [8.667, 9.328, 23.13], [10.011, 0.862, 22.574], [9.591, 9.829, 20.074], [9.023, 2.458, 24.808], [1.073, 6.049, 14.534], [1.959, 5.697, 22.196], [4.579, 1.348, 23.255], [10.318, 4.141, 18.844], [1.415, 3.732, 20.225], [8.301, 0.986, 23.689], [2.707, 0.585, 16.324], [10.326, 9.315, 21.917], [8.425, 4.113, 23.904], [9.633, 2.43, 19.829], [3.74, 10.244, 20.785], [4.355, 9.352, 14.226], [2.582, 7.73, 22.986], [1.577, 9.661, 22.735], [4.128, 4.735, 17.997], [3.932, 9.388, 16.147], [5.211, 7.305, 13.946], [4.326, 3.815, 14.626], [2.107, 3.232, 14.758], [2.798, 6.365, 18.301], [6.157, 0.233, 14.073], [9.079, 9.431, 17.608], [7.25, 8.324, 14.283], [0.054, 4.102, 14.299], [8.086, 6.776, 16.182], [10.147, 2.108, 12.954], [1.384, 8.209, 13.585], [0.587, 9.592, 16.514], [8.436, 4.405, 18.255], [6.386, 5.236, 14.143], [1.024, 10.395, 14.25], [0.769, 4.387, 17.055], [0.389, 7.462, 17.539], [5.92, 1.57, 17.202], [8.198, 1.745, 17.134], [6.781, 8.28, 17.241]]}, "structure_after_r2SCAN": {"cell_angstrom": [10.5, 10.5, 30.0], "elements": "Si O O Si Si Si Si O O Si Si O Si O O O O O O Si O O Si O O O O Si O Si O Si O O O O O O Si O O O Si O Si O Si Si O Si O Si Si O O Si O O O O O O O Si O Si O O O O O O O O O O Hf O O O O O O Hf Hf O Hf Hf Hf Hf O Hf O O Hf Hf Hf O O O O O O Hf Hf O O O O O O O Hf O O Hf O O O O O Hf O Hf O O O O O O O Hf O Hf O Hf Hf O O O Hf O Hf Hf Gd Dy O O Gd O O Gd O O Dy Gd O O O O O Dy O Dy", "tags": "11100111110010101000110110011010100010101011100001110010100110110111010111121121121111111211121121112122112111212211122121112212122112112111221111111111111111111111", "positions_angstrom": [[8.853, 2.42, 15.664], [4.28, 4.644, 10.447], [3.048, 8.665, 12.0], [3.596, 3.694, 6.532], [5.059, 10.08, 8.352], [8.623, 7.718, 14.714], [3.367, 4.764, 11.781], [7.249, 6.491, 11.895], [8.134, 1.435, 14.65], [0.552, 0.85, 12.95], [6.963, 6.134, 8.119], [6.933, 4.547, 8.41], [9.134, 10.329, 11.001], [4.485, 0.013, 5.141], [9.964, 8.571, 14.822], [4.47, 0.942, 7.655], [4.437, 0.537, 11.901], [0.477, 1.61, 7.799], [4.698, 9.013, 7.204], [1.615, 8.083, 6.99], [5.344, 2.119, 14.893], [10.368, 5.818, 9.293], [4.222, 6.594, 6.484], [10.286, 3.713, 11.048], [7.898, 3.583, 10.674], [10.227, 4.294, 7.141], [6.672, 10.283, 8.518], [4.267, 9.442, 11.334], [1.856, 1.165, 12.024], [5.058, 1.201, 6.138], [8.489, 4.072, 12.892], [3.952, 9.093, 5.74], [9.911, 10.444, 9.594], [4.401, 7.62, 5.204], [2.312, 8.982, 5.781], [0.42, 6.954, 6.918], [3.919, 5.674, 12.966], [8.428, 6.353, 7.416], [4.322, 3.28, 9.546], [5.656, 6.439, 7.227], [8.448, 1.276, 11.385], [4.059, 3.789, 8.079], [3.296, 1.724, 11.668], [3.302, 2.154, 10.106], [7.19, 3.232, 9.315], [4.502, 2.638, 5.688], [7.608, 0.792, 7.619], [0.862, 3.185, 7.616], [8.03, 2.126, 8.491], [7.031, 7.798, 10.932], [8.572, 4.044, 15.514], [0.691, 4.679, 10.173], [9.959, 5.845, 7.657], [2.048, 3.235, 6.516], [8.152, 9.002, 11.0], [10.395, 0.1, 8.052], [6.881, 7.159, 9.433], [1.39, 3.783, 9.042], [3.802, 5.15, 5.883], [4.313, 9.654, 9.71], [10.279, 10.097, 12.15], [8.996, 0.065, 7.19], [3.575, 3.182, 12.417], [7.71, 5.495, 13.142], [0.916, 9.347, 7.791], [9.009, 2.904, 11.743], [5.758, 2.567, 9.647], [5.674, 8.541, 11.598], [6.688, 1.162, 6.303], [1.841, 5.167, 11.269], [2.917, 7.122, 7.399], [8.96, 6.368, 13.783], [4.363, 2.64, 20.67], [3.577, 5.486, 16.112], [1.725, 1.226, 20.625], [7.023, 0.578, 24.789], [1.816, 6.556, 16.46], [0.824, 1.378, 17.912], [8.953, 6.355, 23.149], [10.347, 6.11, 19.775], [3.214, 3.122, 17.924], [10.217, 4.314, 22.408], [10.476, 2.413, 15.578], [7.431, 5.205, 16.816], [1.839, 2.596, 16.446], [6.019, 10.356, 16.24], [2.889, 1.178, 18.983], [5.964, 7.026, 20.026], [0.507, 2.669, 21.487], [5.55, 6.155, 23.658], [9.391, 7.887, 21.14], [5.756, 2.744, 22.046], [4.789, 0.826, 18.499], [3.863, 9.746, 23.617], [5.815, 10.344, 20.106], [10.614, 6.269, 21.844], [7.889, 7.933, 22.443], [6.016, 6.185, 18.066], [5.065, 7.912, 16.111], [5.757, 4.014, 16.831], [6.935, 5.156, 24.633], [7.839, 7.62, 19.032], [0.655, 7.856, 22.913], [5.783, 10.197, 23.598], [2.976, 8.289, 19.495], [6.626, 8.738, 21.036], [7.697, 3.021, 22.699], [6.56, 6.326, 21.836], [4.463, 5.355, 19.994], [3.916, 7.794, 21.244], [2.275, 2.818, 22.534], [1.211, 8.418, 20.306], [3.027, 0.89, 22.361], [6.348, 8.225, 23.769], [2.352, 8.453, 15.605], [9.78, 8.171, 19.11], [5.194, 8.664, 18.958], [6.668, 0.61, 21.982], [4.909, 4.442, 22.636], [7.268, 0.792, 19.119], [3.796, 6.886, 24.161], [3.178, 4.433, 21.369], [2.635, 9.766, 18.166], [9.243, 1.0, 18.749], [8.831, 9.612, 23.06], [10.175, 1.146, 22.504], [9.775, 10.112, 20.045], [9.188, 2.742, 24.738], [1.17, 6.329, 14.544], [2.124, 5.981, 22.126], [4.743, 1.632, 23.185], [10.444, 4.431, 18.823], [1.554, 4.033, 20.181], [8.465, 1.27, 23.619], [2.864, 0.908, 16.241], [10.493, 9.597, 21.877], [8.589, 4.397, 23.834], [9.772, 2.714, 19.806], [3.863, 10.468, 20.706], [4.456, 9.603, 14.2], [2.746, 8.013, 22.916], [1.742, 9.945, 22.665], [4.276, 5.039, 17.958], [4.032, 9.686, 16.111], [5.189, 7.485, 13.978], [4.427, 4.021, 14.627], [2.219, 3.518, 14.747], [2.972, 6.701, 18.265], [6.312, 0.433, 14.017], [9.216, 9.71, 17.621], [7.294, 8.5, 14.176], [0.154, 4.375, 14.275], [8.123, 7.026, 16.14], [10.163, 2.226, 12.919], [1.399, 8.39, 13.6], [0.694, 9.866, 16.494], [8.573, 4.7, 18.223], [6.457, 5.425, 14.176], [1.048, 10.589, 14.263], [0.9, 4.687, 17.043], [0.515, 7.722, 17.508], [6.093, 1.819, 17.143], [8.367, 2.034, 17.162], [6.86, 8.535, 17.255]]}, "notes_on_the_results": {"known_limit": "Where our DFT code holds a lanthanide's 4f shell in the core, it uses pslibrary's PAW files with an added f projector. That projector was set by agreement with VASP, so a repeat in VASP isn't wholly independent. "}, "run_times": ["melt and quench of 2 cells with the learned potential PET-MAD, 64 runs (164 atoms): 2,118 to 5,476 s each on 4 vCPUs (AMD EPYC, Intel Xeon).", "r²SCAN relaxation in VASP, 128 runs (164 atoms): 1,031 to 5,583 s each on 16 vCPUs (AMD EPYC, Intel Xeon).", "HSE06 single point in VASP, 4 runs (164 atoms): 1,487 to 2,239 s each on 16 vCPUs (AMD EPYC)."]}